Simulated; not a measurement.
{"fragment": "HCl", "formula": "HCl", "face": "θ-CuAl₂(001)", "about": "Part of a network of reactions for the thermal atomic layer deposition of CuAl2 on itself. The slab was cut from the crystal at rev-vdW-DF2's lattice (a = 6.044, c = 4.870 Å), and is 7.1 Å thick, with its lowest 55% of atoms held and Al outermost. In rev-vdW-DF2 it had the lowest surface energy of 29 endings of 9 low-index faces that aren't polar, each in its smallest cell, at chemical potentials midway between those of the film's equilibria with its two neighbouring solids. In rev-vdW-DF2's tests of this slab with Cl, CO and an adatom, a finer k-mesh than the energies' moved an energy of adsorption by up to 0.07 eV (5.8%), a wider cell (where the site was the same) by 0.02 eV (1.8%), and more held layers by 0.10 eV (8.0%), where the percentages are of those energies' mean size. The film is taken to be this form of the crystal, though it may grow in another, or be amorphous.", "method": "Plane-wave PAW DFT. rev-vdW-DF2 made the structures and vibrations, from starts that learned potentials proposed, and r²SCAN+rVV10, optB88-vdW and RPBE are single points on those structures. optB88-vdW is close kin to rev-vdW-DF2, so their agreement shows little, and RPBE has no dispersion, so it binds large fragments too weakly. A star marks what is adsorbed. Each fragment is alone in its cell on a clean face, where a film that grows is crowded and rough. Energies are electronic, with no zero-point energy unless they say so. The slab is Al64Cu24, with its lowest 48 atoms held, in a cell of 1.46 nm² by 25 Å, with a dipole correction. Its k-mesh is 3×3 for structures and 3×3 for energies, which are extrapolated from a Gaussian smearing of 0.2 eV. Each energy had a search for lower electronic states. rev-vdW-DF2's also tested for a magnet, and the other methods have spin only where it found one. Free molecules and solids were relaxed in rev-vdW-DF2 too, in cells and meshes of their own, and each method has one cutoff for them and the slab. Atoms count as bonded within 1.22 times the sum of their covalent radii plus 0.1 Å, and hollows of different stacking aren't told apart. Wavenumbers are with the slab held still, so by the reduced mass the stretch of a bond to one of its atoms is too low, by up to about half where that atom is much the lighter.", "search": "The learned potential PET-MAD relaxed 32 starts, which were made by docking it at random sites. It then tried 16 changes to the lowest. Another learned potential relaxed 48 more starts. DFT relaxed 5 of the proposed structures.", "known_errors": ["Against 9 binding energies of H, O and small molecules on Ru, Rh and Ir, derived from measurements, the mean absolute error was 0.33 eV (29% of the mean size) in rev-vdW-DF2, 0.49 (43%) in r²SCAN+rVV10, 0.33 (29%) in optB88-vdW and 0.29 (25%) in RPBE. In rev-vdW-DF2, all of them were too strong. RPBE's error is mostly that of NH₃ and two alkanes, which it binds too weakly or not at all. In rev-vdW-DF2, 7 differences between them of over 0.2 eV (0.61 on average) were 25% off, and 100% had the right sign. So rev-vdW-DF2 missed our pass mark (0.2 eV and 25%, with differences under 50% off and 85% right in sign). Trends between faces are barely tested. No measured case had a halogen, a precursor or a large ligand, or was on Mo or a compound.", "A random 75 early fragments were searched again, about three times as hard and from another seed. In rev-vdW-DF2 that found a state over 0.1 eV lower (3% of a mean formation energy) in 6 of them, by at most 0.8 eV. The larger ones among them had had about 50 to 65 starts on PET-MAD, where later ones have 112."], "first_starts_that_became_something_else_on_PET-MAD": {"Cl* + H*": 20}, "adsorption_energy_eV": {"reaction": "HCl(g) → HCl*", "rev-vdW-DF2": -0.23, "r²SCAN+rVV10": -0.23, "optB88-vdW": -0.26, "RPBE": -0.06, "range": "0.20 eV, 103% of their mean size (0.03 eV without RPBE)", "signs": "agree"}, "desorption": {"about": "Whole, by detailed balance with an ideal gas, assuming that every collision sticks with no barrier, on 15 sites a nm². It may react sooner. The adsorbate's atoms vibrate harmonically on a rigid slab, with imaginary modes and those under 50 cm⁻¹ raised to that, which understates the entropy of what is loosely bound.", "°C": [200, 300, 400], "rev-vdW-DF2_zero_point_change_on_adsorbing_eV": 0.02, "free_energy_of_adsorption_at_10_Pa_eV": {"rev-vdW-DF2": [0.73, 0.93, 1.12], "r²SCAN+rVV10": [0.74, 0.93, 1.13], "optB88-vdW": [0.71, 0.9, 1.1], "RPBE": [0.91, 1.1, 1.3]}, "log10_rate_constant_per_s": {"rev-vdW-DF2": [11.9, 12.2, 12.4], "r²SCAN+rVV10": [12.0, 12.3, 12.5], "optB88-vdW": [11.7, 12.0, 12.3], "RPBE": [13.8, 13.8, 13.8], "range": [2.1, 1.8, 1.5], "range_without_RPBE": [0.3, 0.3, 0.2]}}, "in_rev-vdW-DF2": {"bonded": "no bond to the slab", "bonds_to_the_slab_Å": "none, and the nearest contact is 2.63 Å", "own_bonds_Å": {"Cl1–H2": 1.33}, "bader_charge_e": -0.14, "bader_charges_e": {"Cl1": -0.36, "H2": 0.21}, "work_function_eV": {"clean": 4.06, "with_it": 4.43}, "largest_move_of_a_slab_atom_Å": 0.02, "wavenumbers_cm-1": "8i 16 64 334 354 2270", "structure_Å": "Cl1 0.00 0.00 3.59; H2 0.01 -0.02 2.26"}, "doubts": ["Some of these results are doubtful; see the notes after them."], "notes_on_the_results": {"doubts": ["In DFT 2 of its 5 starts didn't stay whole, and the lowest of those became Cl* + H*, so this minimum may be a high and short-lived one, whose energy is no guide to how strongly the face binds it."]}, "run_times": ["a search for a fragment's poses with the learned potential PET-MAD (90 atoms): 211 s on 16 vCPUs (AMD EPYC).", "relaxations with a learned potential, and not DFT (90 atoms): 3 s on one shared H100.", "rev-vdW-DF2 relaxation of a slab, 6 runs (88 to 90 atoms): 45 to 485 s each on 16 vCPUs (AMD EPYC).", "rev-vdW-DF2 single point on a slab, with a search for lower electronic states, 3 runs (88 to 90 atoms): 29 to 243 s each on 16 vCPUs (AMD EPYC).", "r²SCAN+rVV10 single point on a slab, with a search for lower electronic states, 2 runs (88 to 90 atoms): 112 to 154 s each on 16 vCPUs (AMD EPYC).", "optB88-vdW single point on a slab, with a search for lower electronic states, 2 runs (88 to 90 atoms): 32 to 67 s each on 16 vCPUs (AMD EPYC).", "RPBE single point on a slab, with a search for lower electronic states, 2 runs (88 to 90 atoms): 34 to 45 s each on 16 vCPUs (AMD EPYC).", "rev-vdW-DF2 force constants of an adsorbate by finite differences in the DFT code (90 atoms): 404 s on 16 vCPUs (AMD EPYC)."]}